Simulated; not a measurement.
{"formula": "Cd2OSe", "space_group": "I-42d", "property": "point defect", "of": {"defect": "Se vacancy"}, "method": {"name": "HSE06 supercell at one k-point, with the atoms held where r²SCAN left them after a search in PBEsol, and corrected for its size", "program": "VASP 6.6.1, with our DFT code for the band gap and the permittivities, and pydefect 0.10.1 for the correction", "known_error": "Seven anion vacancies' levels were 0.5 eV from measured ones on average."}, "notes": ["A shallow level's depth isn't the hybrid's own, since the model takes its mass and permittivity from the study in r²SCAN.", "The remaining notes are on the crystal's structure and ground state.", "The gap of an oxide of Zn, Cd, In or tetravalent Sn in r²SCAN is often half the real one."], "caution": "Some of these results are doubtful; see the notes after them.", "values": {"host_band_gap_eV": 0.84, "stable_charges": [2, 1, 0], "further_charges_may_be_stable": true, "transition_levels": [{"charges": "+2/+1", "above_valence_band_eV": 0.8, "below_conduction_band_eV": 0.03, "kind": "shallow donor"}, {"charges": "+1/0", "above_valence_band_eV": 0.84, "below_conduction_band_eV": 0.0, "kind": "shallow donor"}]}, "structure": {"cell": {"a": 5.609, "c": 10.962}, "sites": [["Cd", "8d", 0.1815, 0.25, 0.125], ["O", "4a", 0, 0, 0], ["Se", "4b", 0, 0, 0.5]], "relaxed_in": "r²SCAN", "starting_structure": "a calculated one from the Alexandria database"}, "ground_state": {"method": "r²SCAN", "program": "our DFT code", "energy_above_hull_meV_per_atom": 84, "magnetic_order": "none"}, "notes_on_the_results": {"notes": ["Charges from +2 to 0 were calculated, in a supercell of 48 atoms whose images lie 10.4 Å apart. There, at one mean-value k-point, away from Γ, VASP relaxed seven defect structures with PBEsol, and then, with r²SCAN, the best at each charge that the defect held. A relaxation stops, often at its first step in the second functional, once it is predicted to gain under 4 meV more in the first or 8 meV in the second, and that gain is counted. One that runs out of steps may have up to 50 meV left. The size correction (after Kumagai and Oba) uses a static permittivity of 12.2 to 12.7 by axis, from our DFT code's perturbation theory with r²SCAN. That functional gives this crystal a direct gap of only 0.29 eV, so the permittivity is a rough one, from a coarse k-mesh that avoids the points of high symmetry.", "VASP then ran HSE06 on two of the defect's structures and on the perfect cell, with the atoms held. Those are the states that were stable in r²SCAN or might become so, and the hybrid hasn't tested any other charge. The valence-band top is the perfect cell's highest level, moved by r²SCAN's step from its k-point to the true top, and the gap of 0.8 eV is HSE06's by our DFT code.", "As the Fermi level rises through the gap, the defect's charge goes from +2 to +1, then 0. (+2/+1) is shallow: no deeper state of its electron was found, and a hydrogen-like model with a calculated band mass of 0.092 free-electron masses binds it by roughly 0.033 eV. (+1/0) is shallow: no deeper state of its electron was found, and a hydrogen-like model with a calculated band mass of 0.092 free-electron masses binds it by under 0.01 eV. No negative state was found to be stable in the gap.", "Counting from the valence-band top, the study from r²SCAN's energies, in the same gap, has (+2/+1) shallow, about 0.033 eV from the conduction-band bottom by a hydrogen-like model; (+1/0) shallow, under 0.01 eV from the conduction-band bottom by a hydrogen-like model.", "At a charge of +2, its 4 nearest Cd (at first 2.65 Å away) move about 0.4 Å outwards.", "In HSE06 some of the charge is in a band at a charge of +1, so that state is left out.", "No run was made at a negative charge, since the search stops where PBEsol shows no level of the defect's own for more electrons, so such a state isn't ruled out.", "These further numbers aren't settled. A state at a charge of +1 isn't counted, since some of the charge is in a band. If it is counted, then by HSE06's own states, at +2 and +1, (+2/+1) lies 0.64 eV inside the conduction band. The energy of so spread an electron depends on the cell. At its one k-point, the perfect crystal's lowest empty level lies 1.29 eV above the conduction-band bottom, and the electron gains up to 0.13 eV by exchange with itself."]}, "run_times": {"this_property": ["Our DFT code, r²SCAN single point (8 atoms, 75 k-points): 8 s on 4 vCPUs (Intel Xeon Platinum 8375C).", "Our DFT code, HSE06 single point (8 atoms, 5×5×5 k-mesh): 34 s on 16 vCPUs (AMD EPYC).", "Our DFT code, HSE06 single point with band energies (8 atoms, 5×5×5 k-mesh, bands at 3 k-points): 47 s on 16 vCPUs (AMD EPYC).", "Our DFT code, r²SCAN single point with band energies (8 atoms, 5×5×5 k-mesh, bands at 4 k-points): 7 s on 4 vCPUs (AMD EPYC).", "Our DFT code, r²SCAN DFPT permittivity and Born charges with their ground state (8 atoms, 75 k-points): 7.1 min on 4 vCPUs (Intel Xeon 6975P-C).", "Our DFT code, r²SCAN DFPT Γ-point phonons with their ground state (8 atoms, 75 k-points): 57 min on 4 vCPUs (Intel Xeon Platinum 8375C).", "pydefect, finite-size charge corrections, 7 runs: 2 to 3 s each on 4 vCPUs, summing to 15 s.", "Its runs, timed or not, include those on the perfect crystal, and the semilocal search for the defect's structures."]}}